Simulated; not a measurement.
{"material": "amorphous Hf₅₃Zr₄₇ oxide", "family": "amorphous high-κ oxides", "design": {"base": "Zr", "second": "Hf", "second_percent": 53, "third": null, "third_percent": 0, "fourth": null, "fourth_percent": 0, "nitrogen": 0}, "nominal_atomic_percent": {"Hf": 17.67, "O": 66.67, "Zr": 15.67}, "method": "One cell of this glass, which learned potentials quenched from the melt and DFT then relaxed. One cell's values scatter about the glass's. Springs kept the hot anions from pairing. So fast a quench leaves more disorder than a real glass has, and the composition may really crystallise or unmix. VASP then calculated the cells in r²SCAN+rVV10 at one k-point, without spin. A cell counts as relaxed if no force is over 0.15 eV/Å. A learned potential proposes how the ions follow a strain or a field, and directions in which it slides are pinned. That can leave one cell's modulus a fifth too high. The moduli are Voigt's averages, an upper bound. Neighbours are counted within 1.32 times the cation's usual distance to its three nearest anions, and their means are over the cations. The mean bond length averages each kind of bond's median. The formation energy is from the elements' crystals and molecules, whose runs had their own cutoff and k-meshes, with no correction. The electrons' responses are plain r²SCAN's. The spectrum is of independent electrons on a finer mesh, with the empty bands raised by HSE06's shift. Tauc's line is fitted where α is 30,000 to 200,000 per cm, and no gap is given where it ends well below the cells' lowest transitions. The index is at 633 nm, from ε∞ in a finite field, with that spectrum's dispersion.", "check_against_measurements": {"summary": "Against measurements on dense films and bulk glasses of oxides and oxynitrides, this method's mean error, and its root-mean-square error in a change, were: density 1% low and 5% (45 cases); Young's modulus 18% low and 21% (29 cases); index 1% high and 3% (34 cases); dielectric constant κ 3% low and 37% (76 cases); Tauc gap 13% low and 23% (31 cases, and 1 with no value). Over amorphous materials of all sorts, they were 1% high and 2% for 50 bond lengths, and 1% high and 13% for 53 coordination numbers. No formation energy or thermal conductivity was compared.", "properties": {"density": {"bar": "met", "least_change_taken_as_resolved": "12%"}, "Young's modulus": {"bar": "missed, with an error in a change of 21% (23% among films), against a bar of 11% and 64% for predicting no change", "least_change_taken_as_resolved": "26%"}, "refractive index": {"bar": "missed, with an error in a change of 4.1% among films, against a bar of 3.5% and 19% for predicting no change", "least_change_taken_as_resolved": "7%"}, "dielectric constant κ": {"bar": "missed, with an error in a change of 37% (45% among films), against a bar of 15% and 90% for predicting no change", "least_change_taken_as_resolved": "57%"}, "Tauc gap": {"bar": "missed, with an error in a change of 23%, against a bar of 9% and 39% for predicting no change", "least_change_taken_as_resolved": "26%"}, "mean bond length": {"bar": "missed, with an error in a change of 2.7% among films, against a bar of 2% and 22% for predicting no change", "least_change_taken_as_resolved": "4%"}, "mean coordination number": {"bar": "missed, with an error in a change of 13% (15% among films), against a bar of 10% and 69% for predicting no change", "least_change_taken_as_resolved": "17%"}}}, "known_limit": "In the comparison with measurements, five of nine films with much La or Zr had a calculated κ of 1.6 to 1.8 times the measured one, though two of LaLuO₃ had a third too little. So a rise in κ that comes from adding either may not be real.", "atoms_in_the_cell": {"Hf": 18, "O": 68, "Zr": 16}, "density_g_per_cm3": 7.432, "youngs_modulus_gpa": 147.447, "mean_coordination": 6.441, "mean_bond_length_angstrom": 2.115, "formation_energy_ev_per_atom": -3.691, "bulk_modulus_gpa": 143.306, "shear_modulus_gpa": 55.493, "failures": [], "structure_from_the_learned_potential": {"cubic_cell_side_angstrom": 10.899, "positions_angstrom": {"Hf": [[1.354, 6.152, 7.658], [5.147, 7.193, 4.519], [3.154, 8.623, 10.321], [0.572, 1.533, 5.465], [10.608, 9.984, 2.721], [8.946, 7.257, 2.781], [0.37, 6.802, 0.372], [10.826, 9.726, 7.497], [3.013, 10.728, 7.269], [9.171, 3.492, 6.799], [9.029, 3.645, 1.245], [3.371, 5.256, 9.95], [5.836, 1.728, 1.839], [9.644, 6.459, 5.703], [7.959, 0.094, 0.081], [6.51, 3.013, 9.501], [5.356, 7.877, 8.264], [8.811, 9.531, 5.135]], "O": [[7.288, 6.99, 1.728], [1.008, 5.541, 9.638], [7.202, 6.793, 8.873], [2.725, 4.315, 3.406], [10.202, 5.344, 7.537], [2.768, 10.661, 10.827], [9.466, 5.654, 0.897], [5.211, 2.098, 10.783], [6.732, 9.395, 8.041], [0.954, 6.18, 5.639], [3.401, 1.504, 8.605], [4.93, 6.858, 2.286], [3.241, 6.86, 8.654], [5.314, 7.125, 6.471], [2.673, 1.859, 6.135], [4.985, 0.31, 6.678], [7.168, 4.551, 0.041], [5.629, 8.917, 3.586], [10.63, 3.208, 2.172], [5.288, 3.496, 2.796], [9.753, 10.026, 9.317], [7.064, 10.395, 5.453], [4.851, 4.233, 8.981], [9.822, 3.679, 10.178], [10.454, 8.101, 1.752], [3.94, 9.388, 8.562], [10.461, 3.344, 5.16], [3.531, 9.258, 5.711], [9.267, 10.822, 6.755], [7.751, 2.284, 5.983], [9.327, 8.205, 7.055], [1.384, 10.533, 8.597], [1.035, 0.194, 1.653], [2.37, 4.336, 7.822], [1.225, 10.516, 6.087], [7.972, 3.968, 8.419], [7.753, 3.982, 2.794], [3.159, 6.985, 4.149], [10.853, 2.413, 7.509], [8.208, 4.884, 5.686], [7.513, 9.043, 10.778], [7.544, 1.076, 9.236], [6.115, 5.536, 4.064], [5.891, 2.313, 7.758], [9.933, 5.795, 3.793], [3.436, 0.368, 3.984], [4.328, 4.935, 0.846], [10.233, 0.25, 4.316], [1.042, 5.779, 2.081], [2.588, 6.778, 0.379], [4.789, 3.439, 5.459], [10.596, 8.409, 4.784], [9.751, 7.167, 9.753], [5.099, 7.783, 10.4], [2.391, 3.587, 10.463], [1.63, 9.252, 3.303], [3.699, 1.56, 1.829], [6.278, 10.685, 1.351], [9.702, 10.819, 0.93], [7.697, 2.012, 0.915], [8.66, 9.348, 3.073], [5.785, 1.384, 3.873], [1.241, 8.135, 7.227], [1.512, 2.26, 3.9], [1.103, 8.626, 10.539], [8.145, 7.536, 4.748], [3.9, 9.037, 1.345], [0.955, 1.675, 10.219]], "Zr": [[0.588, 4.255, 3.559], [0.509, 10.648, 10.533], [1.77, 8.243, 5.104], [3.987, 3.027, 7.328], [5.932, 8.548, 1.289], [6.117, 5.202, 1.86], [3.052, 5.96, 2.264], [5.131, 10.476, 4.787], [2.837, 10.51, 2.208], [3.589, 2.492, 3.978], [0.657, 3.361, 9.218], [7.005, 0.611, 7.219], [6.756, 3.664, 4.628], [3.177, 1.741, 10.61], [8.632, 5.473, 9.686], [8.364, 8.48, 8.945]]}}, "structure_relaxed_by_dft": {"cubic_cell_side_angstrom": 10.877, "positions_angstrom": {"Hf": [[1.352, 6.132, 7.645], [5.171, 7.178, 4.498], [3.144, 8.61, 10.292], [0.58, 1.54, 5.462], [10.586, 9.959, 2.729], [8.931, 7.241, 2.769], [0.373, 6.793, 0.367], [10.802, 9.722, 7.499], [3.004, 10.709, 7.263], [9.149, 3.486, 6.789], [9.016, 3.629, 1.231], [3.36, 5.245, 9.93], [5.842, 1.708, 1.823], [9.603, 6.448, 5.689], [7.96, 0.085, 0.067], [6.499, 3.017, 9.489], [5.348, 7.855, 8.249], [8.78, 9.517, 5.127]], "O": [[7.279, 6.971, 1.713], [0.987, 5.528, 9.618], [7.189, 6.781, 8.848], [2.729, 4.324, 3.392], [10.16, 5.346, 7.525], [2.759, 10.635, 10.822], [9.462, 5.646, 0.872], [5.206, 2.084, 10.758], [6.702, 9.374, 8.021], [0.962, 6.144, 5.624], [3.397, 1.498, 8.603], [4.93, 6.848, 2.287], [3.225, 6.841, 8.619], [5.31, 7.103, 6.449], [2.641, 1.85, 6.148], [4.959, 0.343, 6.667], [7.171, 4.536, 0.045], [5.617, 8.916, 3.564], [10.622, 3.218, 2.162], [5.283, 3.475, 2.778], [9.719, 10.029, 9.32], [7.032, 10.362, 5.453], [4.844, 4.226, 8.968], [9.794, 3.649, 10.146], [10.441, 8.09, 1.746], [3.936, 9.37, 8.546], [10.442, 3.344, 5.155], [3.514, 9.247, 5.717], [9.226, 10.805, 6.764], [7.747, 2.272, 5.972], [9.299, 8.206, 7.014], [1.394, 10.503, 8.597], [1.042, 0.206, 1.674], [2.362, 4.316, 7.829], [1.208, 10.492, 6.084], [7.953, 3.964, 8.393], [7.749, 3.967, 2.783], [3.173, 6.981, 4.151], [10.828, 2.4, 7.49], [8.191, 4.869, 5.666], [7.498, 9.017, 10.743], [7.527, 1.08, 9.218], [6.103, 5.508, 4.044], [5.887, 2.324, 7.737], [9.907, 5.78, 3.787], [3.407, 0.379, 3.997], [4.32, 4.931, 0.842], [10.2, 0.245, 4.323], [1.035, 5.788, 2.087], [2.578, 6.767, 0.367], [4.779, 3.419, 5.437], [10.562, 8.374, 4.743], [9.74, 7.174, 9.714], [5.079, 7.745, 10.366], [2.376, 3.587, 10.464], [1.634, 9.227, 3.301], [3.702, 1.552, 1.828], [6.277, 10.655, 1.331], [9.686, 10.789, 0.955], [7.695, 2.001, 0.9], [8.631, 9.323, 3.062], [5.778, 1.363, 3.853], [1.207, 8.115, 7.211], [1.507, 2.264, 3.889], [1.095, 8.602, 10.493], [8.105, 7.516, 4.732], [3.89, 9.001, 1.34], [0.952, 1.662, 10.2]], "Zr": [[0.589, 4.262, 3.565], [0.51, 10.621, 10.536], [1.76, 8.218, 5.095], [3.988, 3.007, 7.306], [5.924, 8.529, 1.288], [6.103, 5.185, 1.848], [3.045, 5.973, 2.263], [5.108, 10.46, 4.785], [2.84, 10.478, 2.215], [3.583, 2.497, 3.943], [0.661, 3.344, 9.201], [6.997, 0.621, 7.209], [6.748, 3.643, 4.605], [3.17, 1.742, 10.603], [8.638, 5.465, 9.65], [8.344, 8.468, 8.916]]}}, "run_times": ["melt and quench on the learned potential PET-MAD-S 1.6 (with VASP's single points, to correct its pressure), 4 runs (102 atoms): 6,492 to 8,487 s each on 4 vCPUs (AMD EPYC, Intel Xeon).", "r²SCAN+rVV10 relaxation in VASP, 6 runs (102 atoms): 265 to 737 s each on 16 vCPUs (AMD EPYC, Intel Xeon).", "r²SCAN response to a field in VASP, 4 runs (102 atoms): 1,062 to 2,627 s each on 16 vCPUs (AMD EPYC, Intel Xeon).", "r²SCAN+rVV10 force constants in VASP, 4 runs (102 atoms): 461 to 598 s each on 16 vCPUs (Intel Xeon).", "r²SCAN+rVV10 elastic constants in VASP, 6 runs (102 atoms): 840 to 8,031 s each on 16 vCPUs (AMD EPYC, Intel Xeon).", "HSE06 levels in VASP, 4 runs (102 atoms): 199 to 221 s each on 16 vCPUs (AMD EPYC).", "r²SCAN optical spectrum in VASP, 4 runs (102 atoms): 927 to 1,144 s each on 16 vCPUs (AMD EPYC).", "melt and quench on the learned potential PET-MAD-S 1.6, 2 runs (102 atoms): 3,666 to 9,513 s each on 4 vCPUs (AMD EPYC, Intel Xeon)."]}